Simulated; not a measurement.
{"series": "adsorption of a growth species, as the face changes (reaction: Sb₂(g) → Sb₂*; crystal: GaAs; cover: none)", "what_changes": "the face", "about": "These values are gathered from the members' own records, and the series may have further members that aren't given here. A pair of members is compared in the methods that have both. The methods disagree on it if two put it in opposite orders, each by more than any stated margin, and it's otherwise too close to tell if one is within that margin. Signs are counted likewise. A percentage is null where the mean size is within the margin. Agreement between methods doesn't show that they're right.", "quantities": [{"quantity": "the adsorption energy, in eV", "methods_and_checks": ["Plane-wave PAW DFT on slabs in the DFT code, with no zero-point terms. A learned potential proposed the structures, r²SCAN+rVV10 converged them, and any other method is a single point on those. This sort of step hasn't been checked against measurements. Where 17 of our saddles' energies from the gas were set against experiments, mostly for small molecules on silicon and metals, r²SCAN+rVV10 was off by 0.38 eV on average (70% of their mean size), and too low in 16. On the same structures the error was 0.30 eV (55%) in rev-vdW-DF2, 0.28 eV (51%) in RPBE. RPBE has no dispersion term, so can put a state that dispersion binds, as it does a large adsorbed molecule, far too high. The methods' agreement is therefore also counted without it."], "members": [{"member": "(001)-c(4×4)α", "note": "Its own record lists a doubt. It opens a bond of the surface's as it binds.", "r²SCAN+rVV10": -2.54, "HSE06-D3(BJ)": -2.97, "rev-vdW-DF2": -2.26, "RPBE": -1.53}, {"member": "(001)-c(4×4)β", "note": "Its own record lists a doubt. It opens a bond of the surface's as it binds.", "r²SCAN+rVV10": -2.65, "HSE06-D3(BJ)": -3.18, "rev-vdW-DF2": -2.23, "RPBE": -1.41, "ωB97M-V": -2.75}, {"member": "(001)-β2(2×4)", "note": "Its own record lists a doubt. It opens a bond of the surface's as it binds.", "r²SCAN+rVV10": -2.9, "HSE06-D3(BJ)": -3.33, "rev-vdW-DF2": -2.47, "RPBE": -1.71, "ωB97M-V": -2.95}, {"member": "(110)", "note": "Its own record lists a doubt. It opens a bond of the surface's as it binds.", "r²SCAN+rVV10": -1.95, "HSE06-D3(BJ)": -2.46, "rev-vdW-DF2": -1.83, "RPBE": -1.05, "ωB97M-V": -1.84}, {"member": "(111)A-2×2", "r²SCAN+rVV10": -1.65, "HSE06-D3(BJ)": -2.13, "rev-vdW-DF2": -1.35, "RPBE": -0.64, "ωB97M-V": -1.33}, {"member": "(111)B-2×2", "note": "Its own record lists a doubt. It opens a bond of the surface's as it binds.", "r²SCAN+rVV10": -1.97, "HSE06-D3(BJ)": -2.44, "rev-vdW-DF2": -1.73, "RPBE": -0.99, "ωB97M-V": -1.98}], "agreement": {"margin": 0.03, "all methods but RPBE": {"on_each_member's_sign": {"agree": 6, "disagree": 0}, "on_each_pair's_order": {"agree": 13, "disagree": 1, "too_close_to_tell": 1}}, "all methods": {"on_each_member's_sign": {"agree": 6, "disagree": 0}, "on_each_pair's_order": {"agree": 13, "disagree": 2}}, "HSE06-D3(BJ) against r²SCAN+rVV10": {"on_each_member's_sign": {"agree": 6, "disagree": 0}, "on_each_pair's_order": {"agree": 14, "disagree": 0, "too_close_to_tell": 1}, "mean_difference": -0.475, "mean_absolute_difference_as_percent_of_the_mean_size": 20.9, "mean_absolute_difference_in_changes_between_members_as_percent_of_their_mean_size": 8.4}, "rev-vdW-DF2 against r²SCAN+rVV10": {"on_each_member's_sign": {"agree": 6, "disagree": 0}, "on_each_pair's_order": {"agree": 13, "disagree": 0, "too_close_to_tell": 2}, "mean_difference": 0.298, "mean_absolute_difference_as_percent_of_the_mean_size": 13.1, "mean_absolute_difference_in_changes_between_members_as_percent_of_their_mean_size": 23.7}, "ωB97M-V against r²SCAN+rVV10": {"on_each_member's_sign": {"agree": 5, "disagree": 0}, "on_each_pair's_order": {"agree": 9, "disagree": 0, "too_close_to_tell": 1}, "mean_difference": 0.054, "mean_absolute_difference_as_percent_of_the_mean_size": 5.3, "mean_absolute_difference_in_changes_between_members_as_percent_of_their_mean_size": 31.2}, "RPBE against r²SCAN+rVV10": {"on_each_member's_sign": {"agree": 6, "disagree": 0}, "on_each_pair's_order": {"agree": 13, "disagree": 1, "too_close_to_tell": 1}, "mean_difference": 1.05, "mean_absolute_difference_as_percent_of_the_mean_size": 46.3, "mean_absolute_difference_in_changes_between_members_as_percent_of_their_mean_size": 26.1}}}]}